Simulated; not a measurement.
{"formula": "CuRhS2", "space_group": "R-3m", "property": "lattice thermal conductivity", "of": {"temperature_K": 300}, "method": {"name": "harmonic phonons by finite displacements in r²SCAN", "program": "Our DFT code for the forces and phonopy 4.13 for the interpolation, with our own scripts for the force constants and sums", "known_error": "In our tests of r²SCAN, 11 of 136 crystals with a measured structure had an imaginary mode, and in 7 crystals whose lowest mode was at 20i to 73i cm⁻¹, VASP's lay within 9 cm⁻¹ of it."}, "notes": ["Wavevectors q are in the reciprocal axes of the conventional cell.", "The remaining notes are on the crystal's structure and ground state.", "r²SCAN puts Cu's and Ag's filled d levels too high, so such a compound's gap is typically 0.6 to 1.1 eV too narrow, and can close."], "structure": {"cell": {"a": 3.55, "c": 19.954}, "sites": [["Cu", "3a", 0, 0, 0], ["Rh", "3b", 0, 0, 0.5], ["S", "6c", 0, 0, 0.1068]], "relaxed_in": "r²SCAN", "starting_structure": "a calculated one from the Alexandria database"}, "values": {"conductivity_W_per_m_K": null}, "ground_state": {"method": "r²SCAN", "program": "our DFT code", "energy_above_hull_meV_per_atom": 47, "magnetic_order": "none"}, "notes_on_the_results": {"notes": ["No conductivity was calculated, since the Boltzmann equation needs every phonon to be real.", "There are imaginary modes at 1 of the 8 wavevectors that were calculated. The lowest calculated mode is 32i cm⁻¹ at q = (0, 1/2, 1). It has 94% of its kinetic energy on Cu, and moves the atoms mostly perpendicular to c. Cu moves furthest. So the crystal would distort at 0 K, unless zero-point motion prevents it. Heat can make such a structure stable, which harmonic phonons can't show."]}, "run_times": {"this_property": ["Our DFT code, r²SCAN single point, 19 runs: from 6 s (4 atoms, 512 k-points) to 49 s (8 atoms, 256 k-points) on 4 vCPUs (AMD EPYC), summing to 7.2 min.", "Our DFT code, r²SCAN single point, 15 runs (16 atoms, 128 k-points): 13 to 20 s each on 16 vCPUs (AMD EPYC), summing to 4.2 min.", "Our DFT code, r²SCAN DFPT permittivity and Born charges with their ground state (4 atoms, 432 k-points, further k-points of its own for the field's response): 43 s on 4 vCPUs (AMD EPYC).", "phonopy, phonon spectrum and thermal properties from given force constants (4 atoms): 1 s on 4 vCPUs (AMD EPYC).", "phonopy, phonon density of states from given force constants (4 atoms): 1 s on 4 vCPUs (AMD EPYC).", "Together these used 99 vCPU-minutes."]}}